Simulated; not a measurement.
{"formula": "RbCrCl3", "space_group": "C2/c", "property": "magnetic ordering temperature, exchange couplings and magnons", "method": {"name": "r²SCAN+U+rVV10 (U = 1 eV on Cr) fit to collinear orders' energies, with a classical Monte Carlo", "program": "The DFT code and UppASD 6.0.2", "known_error": "On oxides and fluorides with a U it was mostly too low, and came within a quarter of the measured ordering temperature for 7 of 9 in our first test but only 1 of 11 in a second, where it gave 0.1 to 2 times the measured one, and it was far too high for a ferromagnetic iodide."}, "notes": ["These values belong to the calculated collinear order, which may well not be the real one, and another order would have others.", "The couplings are from the energies of collinear orders, with the relaxed crystal held. 13 runs were made, in cells of up to 40 atoms. The k-meshes have 12 to 24 points.", "The Curie–Weiss temperature is much rougher than an ordering temperature, and can have the wrong sign where couplings compete.", "A coupling's neighbours are the number of such pairs that an atom of its first site has, on average.", "With the same couplings, quantum spins S would have mean-field and Curie–Weiss temperatures (S + 1)/S times as large as these classical ones.", "With a U the couplings and magnons may still be too strong. Classical spins order too low, which can hide that in the temperature.", "An element's sites are numbered as they come in the structure.", "The remaining notes are on the crystal's structure and ground state.", "In our tests on five chlorides and bromides, the gap in r²SCAN with a U was up to 1.5 eV too narrow.", "r²SCAN+U+rVV10 can choose the wrong magnetic order, or give one to a crystal that really has none."], "caution": "Some of these results are doubtful; see the notes after them.", "values": {"curie_temperature_K": null, "mean_field_temperature_K": 168, "curie_weiss_temperature_K": -172, "model_keeps_the_order": null, "magnon_bandwidth_meV": null, "mean_spins_with_what_they_induce_μB": {"Cr2": 4.0, "Cr1": 4.0}, "chief_couplings": [{"pair": "Cr2–Cr1", "distance_Å": 3.11, "neighbours": 2, "spins": "opposed", "J_meV": -21.9}, {"pair": "Cr1–Cr1", "distance_Å": 6.2, "neighbours": 2, "spins": "parallel", "J_meV": -0.35}, {"pair": "Cr1–Cr1", "distance_Å": 6.97, "neighbours": 2, "spins": "parallel", "J_meV": 0.13}, {"pair": "Cr2–Cr2", "distance_Å": 6.21, "neighbours": 2, "spins": "parallel", "J_meV": -0.49}, {"pair": "Cr2–Cr2", "distance_Å": 6.94, "neighbours": 2, "spins": "parallel", "J_meV": -0.22}, {"pair": "Cr2–Cr2", "distance_Å": 6.97, "neighbours": 4, "spins": "parallel", "J_meV": 0.12}]}, "structure": {"cell": {"a": 12.09, "b": 6.942, "c": 12.392, "beta": 93.18}, "sites": [["Rb", "8f", 0.166, 0.4816, 0.3712], ["Cr", "4a", 0, 0, 0], ["Cr", "4e", 0, 0.9653, 0.25], ["Cl", "8f", 0.0789, 0.2136, 0.1399], ["Cl", "8f", 0.0841, 0.2738, 0.6427], ["Cl", "8f", 0.1674, 0.0144, 0.9073]], "relaxed_in": "r²SCAN+U+rVV10 (U = 1 eV on Cr)", "starting_structure": "a calculated one from the Materials Project"}, "ground_state": {"method": "r²SCAN+U+rVV10", "program": "dft", "energy_above_hull_meV_per_atom": 0, "magnetic_order": "ferrimagnetic"}, "notes_on_the_results": {"notes": ["They are fitted to E = −Σ J e·e over pairs of unit vectors, so a positive J favours parallel spins. There are 7 couplings, out to 7.0 Å, which take in those of longer bonds. Of the couplings, 1 is too small to tell from none, and taken as none. The fit has no separate term for one bond within that reach, at 6.97 Å, so its coupling is either missing or taken in by others. The fit misses the energies by 0.06 meV per spin, where those energies span 44 meV per spin.", "All of one atom's couplings add up to: Cr2 +43.0, Cr1 +43.5 meV. In such a sum each counts as positive where it favours this order. In the model, parallel spins lie 44 meV per spin above this order, with the structure held.", "Cooled in UppASD, the model ends in a spiral or canted state, 0.07 meV per spin below this order. That gain is 0.3% of the cooled state's energy. In that state the Cr2–Cr2 pairs at 6.94 Å that are parallel in this order have a mean cosine of −0.65, and the Cr2–Cr2 pairs at 6.97 Å that are parallel in this order have a mean cosine of +0.42. The gain is under twice what the fit misses its own energies by, so it doesn't show which state is really lower.", "In a classical Monte Carlo (UppASD) the cooled state orders at 16 K, against 168 K in mean field. Since that state isn't the collinear order that was calculated, only the mean-field figure, which is nearly the same for both, is given as a value. Its couplings of over a twentieth of the strongest join the spins only into chains. The Monte Carlo's figure then rests on what little holds the order together, and on the shape of the sample that was simulated, so it isn't given as a value. Whether and where the real crystal orders would also depend on quantum fluctuations and on the anisotropy, which is left out.", "The remaining notes are on the crystal's structure and ground state.", "The crystal's relaxation began in space group C2 with 20 atoms in the primitive cell, and ended within 0.03 Å of the higher symmetry of space group C2/c.", "Its opposed Cr moments are equal, as in an antiferromagnet, and it counts as ferrimagnetic only because no symmetry relates their sites."]}, "run_times": {"this_property": ["r²SCAN+U+rVV10 single point, 13 runs (spin-polarised): from 15 s (20 atoms, 24 k-points) to 32 s (40 atoms, 12 k-points) on 16 vCPUs (AMD EPYC), summing to 5.1 min.", "UppASD, classical Heisenberg Monte Carlo temperature scan with the model's ground state (4 spins and 16 couplings per cell, supercells of some thousands of spins): 38 s on 16 vCPUs (AMD EPYC).", "Together these used 91 vCPU-minutes."]}}